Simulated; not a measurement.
{"formula": "KSn2(AsO4)3", "space_group": "R-3c", "property": "effective masses", "method": {"name": "r²SCAN without spin–orbit coupling or phonons, as the bare bands' conductivity masses, averaged over each edge's carriers at 300 K", "program": "The DFT code and BoltzTraP2 26.3.1", "known_error": "We have no test on bands as narrow as its holes', whose masses depend strongly on the functional, and whose real carriers often hop as small polarons, while in our tests the electrons' masses of 12 semiconductors were 8% off HSE06's."}, "notes": ["A carrier's mass is the harmonic mean over directions.", "The distance to the next band is the least at one k-point, among the states within 0.1 eV of the edge.", "The remaining notes are on the crystal's structure and ground state.", "The gap in r²SCAN is typically 20 to 30% too narrow, by our tests."], "caution": "The crystal's structure or ground state is in some doubt; see the notes after the results.", "structure": {"cell": {"a": 8.87, "c": 24.298}, "sites": [["K", "6b", 0, 0, 0], ["Sn", "12c", 0, 0, 0.1491], ["As", "18e", 0.2828, 0, 0.25], ["O", "36f", 0.0323, 0.1895, 0.905], ["O", "36f", 0.0637, 0.2157, 0.1945]], "relaxed_in": "r²SCAN", "starting_structure": "a calculated one from the Materials Cloud three-dimensional crystals database, as copied in the data set Massive Atomic Diversity"}, "values": {"electron_mass_mₑ": 0.35, "electron_masses_by_direction_mₑ": {"in the ab plane": 0.34, "along c": 0.37}, "electron_density_of_states_mass_mₑ": 0.35, "effective_density_of_conduction_states_at_300_K_per_cm3": 5.1e+18, "conduction_bottom_at": "Γ", "distance_to_the_next_conduction_band_eV": 1.86, "hole_mass_mₑ": 3.3, "hole_masses_by_direction_mₑ": {"in the ab plane": 2.6, "along c": 7.6}, "hole_density_of_states_mass_mₑ": 3.3, "effective_density_of_valence_states_at_300_K_per_cm3": 1.5e+20, "valence_top_at": "Γ", "distance_to_the_next_valence_band_eV": 0.0}, "ground_state": {"method": "r²SCAN", "program": "dft", "energy_above_hull_meV_per_atom": 13, "magnetic_order": "none"}, "notes_on_the_results": {"notes": ["The remaining notes are on the crystal's structure and ground state.", "The crystal lies 13 meV per atom above another structure of this formula, one built by analogy with a form of KSn₂P₃O₁₂, in space group R-3."]}, "run_times": {"this_property": ["r²SCAN single point with band energies, 6 runs (36 atoms, 16 k-points): from 9 s (bands at 17 k-points) to 59 s (bands at 320 k-points) on 16 vCPUs (AMD EPYC), summing to 3.3 min.", "BoltzTraP2, band interpolation and Boltzmann transport (36 atoms, 8 bands, 220 irreducible k-points): 5 s on 4 vCPUs (AMD EPYC).", "Together these used 53 vCPU-minutes."]}}